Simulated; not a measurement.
{"series": "TaF2*, on the clean faces of conductors", "what_changes": "the face", "about": "These values are gathered from the members' own records, and the series may have further members that aren't given here. A pair of members is compared in the methods that have both. The methods disagree on it if two put it in opposite orders, each by more than any stated margin, and it's otherwise too close to tell if one is within that margin. Signs are counted likewise. A percentage is null where the mean size is within the margin. Agreement between methods doesn't show that they're right.", "quantities": [{"quantity": "the energy of Ta(solid) + 2 HF(g) → TaF2* + H2(g), in eV", "methods_and_checks": ["Plane-wave PAW DFT. rev-vdW-DF2 made the structures and vibrations, from starts that learned potentials proposed, and r²SCAN+rVV10, optB88-vdW and RPBE are single points on those structures. optB88-vdW is close kin to rev-vdW-DF2, so their agreement shows little, and RPBE has no dispersion, so it binds large fragments too weakly. A star marks what is adsorbed. Each fragment is alone in its cell on a clean face, where a film that grows is crowded and rough. Energies are electronic, with no zero-point energy unless they say so. Against 9 binding energies of H, O and small molecules on Ru, Rh and Ir, derived from measurements, the mean absolute error was 0.33 eV (29% of the mean size) in rev-vdW-DF2, 0.49 (43%) in r²SCAN+rVV10, 0.33 (29%) in optB88-vdW and 0.29 (25%) in RPBE. In rev-vdW-DF2, all of them were too strong. RPBE's error is mostly that of NH₃ and two alkanes, which it binds too weakly or not at all. In rev-vdW-DF2, 7 differences between them of over 0.2 eV (0.61 on average) were 25% off, and 100% had the right sign. So rev-vdW-DF2 missed our pass mark (0.2 eV and 25%, with differences under 50% off and 85% right in sign). Trends between faces are barely tested. No measured case had a halogen, a precursor or a large ligand, or was on Mo or a compound. In all 26 whole reactions that were checked against tabulated enthalpies (of metal halides, carbonyls and RuO₄), all four methods put the way from the gaseous precursor to the film too far uphill, by a mean 1.6 to 1.9 eV a molecule (47% to 57% of the mean size). Their spread doesn't show this error, and how it's shared among the steps is unknown."], "members": [{"member": "Al₃Ta(110)", "rev-vdW-DF2": -2.05, "r²SCAN+rVV10": -2.21, "optB88-vdW": -2.25, "RPBE": -1.86}, {"member": "TaSi₂(10-12)", "rev-vdW-DF2": -2.71, "r²SCAN+rVV10": -2.98, "optB88-vdW": -2.84, "RPBE": -2.5}, {"member": "ε-TaN(10-11)", "rev-vdW-DF2": -3.65, "r²SCAN+rVV10": -3.94, "optB88-vdW": -3.86, "RPBE": -3.08}], "agreement": {"margin": 0.05, "all methods but RPBE": {"on_each_member's_sign": {"agree": 3, "disagree": 0}, "on_each_pair's_order": {"agree": 3, "disagree": 0}}, "all methods": {"on_each_member's_sign": {"agree": 3, "disagree": 0}, "on_each_pair's_order": {"agree": 3, "disagree": 0}}, "r²SCAN+rVV10 against rev-vdW-DF2": {"on_each_member's_sign": {"agree": 3, "disagree": 0}, "on_each_pair's_order": {"agree": 3, "disagree": 0}, "mean_difference": -0.24, "mean_absolute_difference_as_percent_of_the_mean_size": 8.6, "mean_absolute_difference_in_changes_between_members_as_percent_of_their_mean_size": 8.1}, "optB88-vdW against rev-vdW-DF2": {"on_each_member's_sign": {"agree": 3, "disagree": 0}, "on_each_pair's_order": {"agree": 3, "disagree": 0}, "mean_difference": -0.18, "mean_absolute_difference_as_percent_of_the_mean_size": 6.4, "mean_absolute_difference_in_changes_between_members_as_percent_of_their_mean_size": 5.0}, "RPBE against rev-vdW-DF2": {"on_each_member's_sign": {"agree": 3, "disagree": 0}, "on_each_pair's_order": {"agree": 3, "disagree": 0}, "mean_difference": 0.323, "mean_absolute_difference_as_percent_of_the_mean_size": 11.5, "mean_absolute_difference_in_changes_between_members_as_percent_of_their_mean_size": 23.8}}}]}